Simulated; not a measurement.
{"formula": "Na2S2", "space_group": "P-62m", "property": "lattice thermal conductivity", "of": {"temperature_K": 300}, "method": {"name": "the phonons' Boltzmann equation with three-phonon, four-phonon and isotope scattering, and wave-like tunnelling between branches, on forces from r²SCAN", "program": "The DFT code, phono3py 4.13 and FourPhonon 1.3, with our own scripts for the force constants", "known_error": "In our test of r²SCAN near 300 K on 7 crystals with such strongly damped phonons, it was typically a factor of 1.4 from the measured value, and mostly too low."}, "notes": ["The conductivity is a mean over directions, for the perfect lattice as it is at 0 K, whether or not that survives to this temperature.", "The force constants were fitted to the forces in 90 randomly displaced supercells, with Born charges found by perturbation theory with r²SCAN.", "The strongest bonds set the cubic forces' share, which says little of a loosely held atom.", "The carriers' medians are weighted by the heat that each mode carries, and that of the free path needn't be the product of the other two. These medians follow whichever modes still carry the heat, so more scattering can raise them.", "Branches are counted from the lowest at each wavevector.", "The phonons' mesh has 891 wavevectors, and a listed mode's share of the heat is that of all its equivalent wavevectors together. The modes nearest Γ also stand for the longer waves that the mesh misses, so their shares, and those of the lowest frequencies, depend on the mesh. The four-phonon rates are sampled at random, so the lifetime and share of a mode that is scattered mostly that way can be far off.", "Tunnelling between branches is in the conductivity, and is left out of the shares of the heat and of the medians.", "An element's sites are numbered in the order in which the structure lists them.", "Wavevectors q are in the reciprocal axes of the conventional cell.", "The remaining notes are on the crystal's structure and ground state.", "The gap in r²SCAN is typically 20 to 30% too narrow, by our tests."], "caution": "Some of these results are doubtful; see the notes after them.", "values": {"conductivity_W_per_m_K": 1.9, "conductivity_by_axis_W_per_m_K": {"a": 1.9, "b": 1.9, "c": 1.9}, "isotopically_pure_conductivity_W_per_m_K": 1.9, "conductivity_in_100_nm_grains_W_per_m_K": 1.6, "conductivity_by_axis_within_one_100_nm_grain_W_per_m_K": {"a": 1.6, "b": 1.6, "c": 1.7}, "frequency_below_which_heat_is_carried_in_100_nm_grains_cm-1": {"50%": 75, "90%": 152}, "percent_of_heat_by_the_lowest_three_branches_in_100_nm_grains": 55, "lattice_thermal_diffusivity_mm2_per_s": 1.1, "isochoric_heat_capacity_MJ_per_m3_K": 1.73, "heat_carriers": {"median_free_path_nm": 8.2, "median_speed_km_per_s": 2.8, "median_lifetime_ps": 2.9, "percent_of_heat_capacity_that_carries_half_the_heat": 1.7}, "frequency_below_which_heat_is_carried_cm-1": {"50%": 65, "90%": 144}, "percent_of_heat_by_frequency_cm-1": {"0 to 20": 7, "20 to 40": 24, "40 to 60": 15, "60 to 80": 16, "80 to 100": 13, "100 to 120": 8, "120 to 140": 5, "140 to 160": 5, "160 to 180": 3, "over 180": 4}, "percent_of_heat_by_branch": {"1": 11, "2": 27, "3": 23, "4": 3, "5": 6, "6": 3, "7 to 36": 26}, "modes_that_carry_the_most_heat": [{"branch": 3, "at": "q = (1/9, 0, 0)", "equivalent_wavevectors": 6, "frequency_cm-1": 29, "speed_km_per_s": 5.1, "lifetime_ps": 22, "percent_of_heat": 6.5}, {"branch": 2, "at": "q = (1/9, 0, 0)", "equivalent_wavevectors": 6, "frequency_cm-1": 16, "speed_km_per_s": 2.9, "lifetime_ps": 64, "percent_of_heat": 6.0}, {"branch": 2, "at": "q = (1/9, 0, 1/11)", "equivalent_wavevectors": 12, "frequency_cm-1": 28, "speed_km_per_s": 3.5, "lifetime_ps": 17, "percent_of_heat": 4.2}, {"branch": 3, "at": "q = (0, 0, 1/11)", "equivalent_wavevectors": 2, "frequency_cm-1": 33, "speed_km_per_s": 5.8, "lifetime_ps": 17, "percent_of_heat": 2.4}, {"branch": 3, "at": "q = (1/9, 0, 1/11)", "equivalent_wavevectors": 12, "frequency_cm-1": 39, "speed_km_per_s": 4.9, "lifetime_ps": 4.5, "percent_of_heat": 2.2}, {"branch": 3, "at": "q = (1/9, 1/9, 0)", "equivalent_wavevectors": 6, "frequency_cm-1": 50, "speed_km_per_s": 5.0, "lifetime_ps": 6.4, "percent_of_heat": 1.4}, {"branch": 2, "at": "q = (1/9, 1/9, 1/11)", "equivalent_wavevectors": 12, "frequency_cm-1": 36, "speed_km_per_s": 3.8, "lifetime_ps": 5.8, "percent_of_heat": 1.4}, {"branch": 5, "at": "q = (2/9, 1/9, 0)", "equivalent_wavevectors": 12, "frequency_cm-1": 75, "speed_km_per_s": 4.7, "lifetime_ps": 4.0, "percent_of_heat": 1.3}], "heat_capacity_weighted_anharmonic_linewidth_percent_of_frequency": 6.1, "cubic_forces_at_classical_thermal_displacements_percent_of_harmonic": 29, "four_phonon_percent_of_heat_carrying_phonons_scattering": 19, "tunnelling_percent_of_conductivity": 18}, "structure": {"cell": {"a": 7.587, "c": 5.364}, "sites": [["Na", "3f", 0.3102, 0, 0], ["Na", "3g", 0.644, 0, 0.5], ["S", "2e", 0, 0, 0.3016], ["S", "4h", "1/3", "2/3", 0.1999]], "relaxed_in": "r²SCAN", "starting_structure": "a calculated one from the Materials Project"}, "ground_state": {"method": "r²SCAN", "program": "dft", "energy_above_hull_meV_per_atom": 0, "magnetic_order": "none"}, "notes_on_the_results": {"notes": ["The conductivity would be 26% higher without four-phonon scattering, and unchanged in the relaxation-time approximation.", "Our own correction for the longest sound waves, which phono3py's mesh samples poorly, gives 8% of the conductivity.", "The grains' walls are taken to scatter every phonon. The conductivity in grains includes 0.35 W/(m K) of tunnelling, which was calculated again with the walls' scattering added to the modes' widths. The values by axis within one grain include tunnelling.", "Tunnelling isn't calculated again for the mean values without four-phonon scattering and with one isotope of each element, but is held at 0.35 W/(m K).", "By the fitted force constants, the lowest optical mode at Γ is 76 cm⁻¹, moving the atoms mostly along c, with 100% of its kinetic energy on S (100% on S2); and the lowest mode of the waves that double the cell, at M, is 52 cm⁻¹, moving the atoms mostly along c, with 73% of its kinetic energy on S (70% on S2) and 27% on Na (15% on Na2 and 12% on Na1). A mode can be low because its atoms are heavy, so these shares needn't show which atom is held most loosely.", "At 300 K its phonons are strongly damped. Heat then also shifts their frequencies, which is left out, and can change the value by a third or more.", "A separate calculation of its harmonic spectrum, by frozen waves, found no imaginary mode at its own wavevectors."]}, "run_times": {"this_property": ["Drawing of randomly displaced supercells: 1 s on 4 vCPUs (AMD EPYC).", "r²SCAN single point, 88 runs: from 6 s (36 atoms, 12 k-points) to 19 s (60 atoms, 12 k-points) on 16 vCPUs (AMD EPYC), summing to 14 min.", "r²SCAN single point, 6 runs (36 atoms): from 15 s (2×2×2 k-mesh) to 20 s (9 k-points) on 4 vCPUs (AMD EPYC), summing to 1.9 min.", "r²SCAN DFPT permittivity and Born charges with their ground state (12 atoms, 80 k-points, 175-point k-mesh for the density and further k-points of its own for the field's response): 24 s on 16 vCPUs (AMD EPYC).", "phono3py and FourPhonon, phonon Boltzmann transport with three-phonon scattering and randomly sampled four-phonon processes, after a fit of force constants to given forces (12 atoms, 891 three-phonon q-points): 4.5 min on 16 vCPUs (AMD EPYC).", "Together these used 5.1 vCPU-hours."]}}